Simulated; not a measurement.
{"step": "CHCO* → CHC* + O*", "face": "Pt(111)", "about": "Part of a network of reactions for the thermal atomic layer deposition of Pt on itself. The slab was cut from the crystal at rev-vdW-DF2's lattice (a = 3.954 Å), and is 6.8 Å thick, with its lowest 50% of atoms held. In rev-vdW-DF2's tests of this slab with Cl, CO and an adatom, a finer k-mesh than the energies' moved an energy of adsorption by up to 0.02 eV (1.5%), a wider cell (where the site was the same) by 0.03 eV (1.7%), and more held layers by 0.04 eV (2.7%), where the percentages are of those energies' mean size.", "method": "Plane-wave PAW DFT in our DFT code. rev-vdW-DF2 made the structures and vibrations, from starts that learned potentials proposed, and r²SCAN+rVV10, optB88-vdW and RPBE are single points on those structures. optB88-vdW is close kin to rev-vdW-DF2, so their agreement shows little, and RPBE has no dispersion, so it binds large fragments too weakly. A star marks what is adsorbed. Each fragment is alone in its cell on a clean face, where a film that grows is crowded and rough. Energies are electronic, with no zero-point energy unless they say so. The slab is Pt76, with its lowest 38 atoms held, in a cell of 1.29 nm² by 22.5 Å, with a dipole correction. Its k-mesh is 2×2 shifted for structures and 3×3 shifted for energies, which are extrapolated from a Gaussian smearing of 0.2 eV. Each energy had a search for lower electronic states. rev-vdW-DF2's also tested for a magnet, and the other methods have spin only where it found one. Wavenumbers are with the slab held still, so by the reduced mass the stretch of a bond to one of its atoms is too low, by up to about half where that atom is much the lighter. Reactants and products are each at their lowest found, and apart, from runs that aren't among those timed here. Atoms count as bonded within 1.22 times the sum of their covalent radii plus 0.1 Å, and hollows of different stacking aren't told apart.", "search": "The learned potential PET-MAD began 18 scans and 40 guesses with the bonds half made, and refined the lowest, which it also tried at 24 other places. Another learned potential climbed from 32 copies of the lowest tops. DFT tried 2 of the lowest paths, and a lower one may exist. Moves between sites and conformers are taken to be faster than the step. One calculator jumped between all these structures, which is the likely cause of any warning on its trajectory's energy.", "known_errors": ["Against 15 barriers of small molecules on Ru, Rh, Ir and NiAl, derived from measurements (three are those of functionals that match molecular beams, one of them RPBE), the mean absolute error was 0.41 eV (46% of the mean size) in rev-vdW-DF2, 0.50 (55%) in r²SCAN+rVV10, 0.35 (39%) in optB88-vdW and 0.16 (18%) in RPBE. On average rev-vdW-DF2 put the 7 from the gas 0.56 eV (77%) too low, the 5 splittings on the surface 0.29 eV (31%) too low and the 3 recombinations 0.28 eV (22%) too high. In rev-vdW-DF2, 29 differences between them of over 0.2 eV (0.87 on average) were 58% off, and 86% had the right sign. So rev-vdW-DF2 missed our pass mark (0.2 eV and 25%, with differences under 50% off and 85% right in sign). RPBE met it. Trends between faces are barely tested. No measured case had a halogen, a precursor or a large ligand, or was on Mo or a silicide.", "A random 162 steps were searched again on PET-MAD alone, about three times as hard and from another seed. In rev-vdW-DF2 its top was over 0.1 eV lower (about 14% of a typical barrier) in 24, and that much higher in 11. Only 10 of the lower ones were converged saddles that lead to the products, and those were at most 0.5 eV lower.", "As a test of the program alone, VASP made r²SCAN+rVV10 single points on the same structures for 1099 steps of smaller fragments without spin. Its barriers differed from our DFT code's by a mean 0.004 eV (0.6% of their mean size), and by at most 0.03."], "outcome": "The top is a saddle that was converged on DFT's forces, with a negative curvature along its mode. DFT relaxations from its two sides gave the structures before and after it. Those could stop at 0.05 eV/Å, so either may be a shelf and no true minimum.", "top_above_the_reactants_eV": {"rev-vdW-DF2": 2.82, "r²SCAN+rVV10": 2.73, "optB88-vdW": 2.91, "RPBE": 3.2, "range": "0.47 eV, 16% of their mean size (0.18 eV without RPBE)"}, "reaction_energy_eV": {"rev-vdW-DF2": 1.59, "r²SCAN+rVV10": 1.31, "optB88-vdW": 1.7, "RPBE": 2.02, "range": "0.71 eV, 43% of their mean size (0.39 eV without RPBE)", "signs": "agree"}, "rates": {"about": "By transition-state theory, at kT/h over the highest in free energy of the top and the two sides, with no tunnelling, diffusion or count of equivalent paths. Where two fragments meet, a constant is per site, and is to be multiplied by both coverages. The adsorbate's atoms vibrate harmonically on a rigid slab, with imaginary modes and those under 50 cm⁻¹ raised to that, which understates the entropy of what is loosely bound.", "°C": [200, 300, 400], "forward": {"rev-vdW-DF2_zero_point_change_to_the_top_eV": -0.08, "rev-vdW-DF2_prefactor_over_the_top_at_300_°C_per_s": "2.9e+12", "log10_rate_constant_per_s": {"rev-vdW-DF2": [-16.9, -11.7, -8.1], "r²SCAN+rVV10": [-15.9, -10.9, -7.4], "optB88-vdW": [-17.8, -12.4, -8.7], "RPBE": [-20.9, -15.0, -10.9], "range": [5.0, 4.1, 3.5], "range_without_RPBE": [1.9, 1.5, 1.3]}}, "backward": {"rev-vdW-DF2_zero_point_change_to_the_top_eV": -0.01, "rev-vdW-DF2_prefactor_over_the_top_at_300_°C_per_s": "4.6e+12", "log10_rate_constant_per_s": {"rev-vdW-DF2": [-0.4, 1.9, 3.5], "r²SCAN+rVV10": [-2.4, 0.3, 2.1], "optB88-vdW": [0.0, 2.2, 3.8], "RPBE": [0.2, 2.4, 3.9], "range": [2.6, 2.1, 1.8], "range_without_RPBE": [2.4, 1.9, 1.7]}}}, "in_rev-vdW-DF2": {"apart": {"CHCO*": "C to 2 Pt; C to 1 Pt", "CHC*": "C to 3 Pt; C to 2 Pt", "O*": "O to 3 Pt"}, "along_the_path": {"before": {"eV_against_the_top_on_the_structures_mesh": -2.81, "parting_C3–O4_Å": 1.2, "bonded": "C to 2 Pt; C to 1 Pt"}, "top": {"eV_against_the_top_on_the_structures_mesh": 0.0, "parting_C3–O4_Å": 2.05, "bonded": "C to 2 Pt (×2); O to 2 Pt"}, "after": {"eV_against_the_top_on_the_structures_mesh": -0.98, "parting_C3–O4_Å": 3.08, "bonded": "C to 2 Pt; C to 3 Pt; O to 3 Pt"}}, "at_the_top": {"bonds_to_the_slab_Å": {"C1–Pt(s)": [2.05, 2.19], "C3–Pt(s)": [1.89, 2.19], "O4–Pt(s)": [2.0, 2.1]}, "own_bonds_Å": {"C1–H2": 1.09, "C1–C3": 1.37}, "bader_charge_e": -0.74, "bader_charges_e": {"C1": -0.14, "H2": 0.14, "C3": -0.09, "O4": -0.65}, "work_function_eV": {"clean": 5.95, "with_it": 5.71}, "d_band_centre_of_the_bonded_atoms_when_clean_eV": -2.18, "largest_move_of_a_slab_atom_Å": 0.3, "wavenumbers_cm-1": "379i 242 302 311 340 447 499 507 739 941 1356 3116", "structure_Å": "C1 0.00 0.00 1.65; H2 0.19 0.53 2.59; C3 -0.90 -0.97 1.30; O4 -2.75 -0.10 1.47; Pt(s) 1.32 -0.38 0.14; Pt(s) -1.38 0.87 0.20; Pt(s) -1.19 -2.34 0.03; Pt(s) -3.71 -1.13 0.05"}}, "run_times": ["a search for a fragment's poses with the learned potential PET-MAD (80 atoms): 641 s on 16 vCPUs (Intel Xeon).", "a search for a step's saddles with the learned potential PET-MAD (80 atoms): 945 s on 16 vCPUs (AMD EPYC).", "rev-vdW-DF2 search for a saddle and its ends in our DFT code, with the learned potential PET-MAD choosing the steps (80 atoms): 927 s on 16 vCPUs (AMD EPYC).", "rev-vdW-DF2 relaxation of a slab in our DFT code (76 atoms): 85 s on 16 vCPUs (Intel Xeon).", "rev-vdW-DF2 single point on a slab in our DFT code, with a search for lower electronic states, 3 runs (76 to 80 atoms): 46 to 859 s each on 16 vCPUs (AMD EPYC, Intel Xeon).", "r²SCAN+rVV10 single point on a slab in our DFT code, with a search for lower electronic states, 2 runs (76 to 80 atoms): 201 to 208 s each on 16 vCPUs (AMD EPYC).", "optB88-vdW single point on a slab in our DFT code, with a search for lower electronic states, 2 runs (76 to 80 atoms): 71 to 194 s each on 16 vCPUs (AMD EPYC, Intel Xeon).", "RPBE single point on a slab in our DFT code, with a search for lower electronic states, 2 runs (76 to 80 atoms): 77 to 78 s each on 16 vCPUs (AMD EPYC).", "searches for saddles and their ends with a learned potential, and not DFT (80 atoms): 9 s on one shared H100.", "rev-vdW-DF2 force constants of an adsorbate by finite differences in our DFT code (80 atoms): 635 s on 16 vCPUs (AMD EPYC)."]}